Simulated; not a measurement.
{"formula": "InNbO4", "space_group": "Pnc2", "property": "orbital make-up of the electronic states", "method": {"name": "r²SCAN, with Löwdin's projections of the states", "program": "our DFT code", "known_error": "In our tests on 61 crystals, our DFT code and VASP agreed within 0.05 eV on a centre and 1 point on a share nine times in ten, but another choice of orbitals often changes a share by 10 to 60% of itself, and typically moves a centre by 0.1 eV, or by 0.3 for an early metal's d and 0.7 for a metal's p."}, "notes": ["Our DFT code projects the states on free atoms' orbitals, made orthogonal by Löwdin's method, and our own script averages over energy, so counts and shares are approximate.", "A shell's centre is the mean energy of the middle 80% of its filled states, over all its element's atoms, and its marks are the means around their 10% and 90% points. Its count includes its share of the bonds, so a formally empty shell has one too.", "What a shell has below the lowest energy that is counted, as in the 2s bands of N, O and F, is left out, so its count can be short.", "Energies are from the valence-band top, and states are counted down to −12 eV, or −17 for In 5s. A shell may have gaps between its marks, so its centre is a mean and needn't be a level. Weight in a distant band can pull a mark far out, and the centre too.", "The shares of the highest filled and the lowest empty state are means over any states that are degenerate with them. Those within 0.3 eV can differ, since a flatter band nearby can outweigh that state.", "The rest of the states lies in shells that aren't named, such as most elements' outer s, or in no orbital, as between the atoms. Most metals' empty p shells aren't projected on, so their neighbours' counts and shares take in part of that weight.", "These states are calculated without spin–orbit coupling, which would split In 5p.", "The remaining notes are on the crystal's structure and ground state.", "In a wide-gap oxide of Ti, V, Nb, Ta, Mo or W, the gap in r²SCAN is typically 0 to 15% below the measured edge of absorption, by our tests."], "caution": "The crystal's structure or ground state is in some doubt; see the notes after the results.", "values": {"filled_shells": {"In 5s": {"electrons_per_atom": 0.5, "centre_eV": -4.8, "lower_mark_eV": -5.7, "upper_mark_eV": -2.4}, "In 5p": {"electrons_per_atom": 0.7, "centre_eV": -3.24, "lower_mark_eV": -4.8, "upper_mark_eV": -1.4}, "Nb 4d": {"electrons_per_atom": 2.5, "centre_eV": -3.46, "lower_mark_eV": -5.1, "upper_mark_eV": -1.5}, "O 2p": {"electrons_per_atom": 4.9, "centre_eV": -2.14, "lower_mark_eV": -4.6, "upper_mark_eV": -0.4}}, "shares_within_0.3_eV_of_the_valence_band_top_percent": {"O 2p": 96, "Nb 4d": 1, "the rest": 2}, "shares_within_0.3_eV_of_the_conduction_band_bottom_percent": {"Nb 4d": 69, "O 2p": 15, "In 5s": 9, "In 5p": 2, "the rest": 6}, "shares_of_the_highest_filled_state_percent": {"O 2p": 97, "Nb 4d": 1, "the rest": 2}, "shares_of_the_lowest_empty_state_percent": {"Nb 4d": 63, "In 5s": 15, "O 2p": 10, "In 5p": 2, "the rest": 10}}, "structure": {"cell": {"a": 5.2, "b": 4.831, "c": 5.808}, "sites": [["In", "2a", 0, 0, 0], ["Nb", "2b", 0.5, 0, 0.3729], ["O", "4c", 0.1947, 0.2097, 0.2873], ["O", "4c", 0.3434, 0.7424, 0.5695]], "relaxed_in": "r²SCAN", "starting_structure": "a guess, made by putting other elements into a known structure and scaling its cell"}, "ground_state": {"method": "r²SCAN", "program": "our DFT code", "energy_above_hull_meV_per_atom": 24, "magnetic_order": "none"}, "notes_on_the_results": {"notes": ["The remaining notes are on the crystal's structure and ground state.", "The crystal lies 24 meV per atom above another structure of this formula, a measured one (COD 1524100) in space group P2/c."]}, "run_times": {"this_property": ["Our DFT code, r²SCAN single point with density of states (12 atoms, 5×5×5 k-mesh, 1,320-point k-mesh for the density of states): 20 s on 16 vCPUs (AMD EPYC)."]}}